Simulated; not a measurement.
{"formula": "Na2Pb3CeSe6", "space_group": "C2/m", "property": "relaxed structure and formation energy", "method": {"name": "r²SCAN+rVV10", "program": "dft", "known_error": "On compounds with a large volume per atom in our tests, it missed measured formation enthalpies by 0.06 eV per atom and volumes by 1.7% on average. Its competing phases and elements may have used any of our builds. Put on one zero, their energies agreed within 0.13 meV per atom in nine of ten, but about one magnetic run in fifty ended in another state."}, "notes": ["A learned potential took the relaxation's first steps, and DFT finished it. No distortion of lower symmetry was looked for, except any that an order of spins or orbitals brings, so the crystal may be unstable against one.", "The values with spin–orbit coupling rest on a further run, with no atom moved. All the others leave it out. In our tests on four compounds of Pb, formation energies lay 0.12 eV per atom below measured enthalpies on average without the coupling, and 0.03 below with it.", "The hull is built from a list of measured and predicted phases of these elements, in the same method. Most of those were relaxed by a learned potential and then loosely by DFT, which in a few left the potential's cell as it was.", "Without spin–orbit coupling, which lowers free atoms of Tl, Pb, Bi and Po, the cohesive energy is too high.", "A label such as Pb1 counts that element's sites, in the structure's order.", "The formation energy is relative to bcc Na, fcc Pb, fcc Ce and trigonal Se.", "Our list of phases has no other structure of this formula, so none was compared.", "r²SCAN leaves the 4f electron of trivalent Ce at the Fermi level, which can make an insulator a metal. A partly filled 4f shell has several states in r²SCAN, and a calculation can end in one that is up to 0.1 eV per atom above the lowest."], "caution": "Some of these results are doubtful; see the notes after them.", "values": {"formation_energy_eV_per_atom": -1.162, "energy_above_hull_meV_per_atom": 4, "cohesive_energy_eV_per_atom": 3.84, "band_gap_eV": 0.65, "gap_is_direct": false, "least_direct_gap_eV": 0.66, "density_g_per_cm3": 6.47, "volume_Å3_per_atom": 27.42, "magnetic_order": "none", "formation_energy_with_spin_orbit_eV_per_atom": -1.107, "band_gap_with_spin_orbit_eV": 0.57, "least_direct_gap_with_spin_orbit_eV": 0.57, "dimensions_of_bonding": 3, "is_polar": false, "nearest_neighbours_Å": {"Ce–Se": 2.85, "Na–Se": 2.99, "Pb–Se": 2.99}, "neighbours": {"Na": "6 Se (2 at 2.99, 2 at 3.01 and 2 at 3.05 Å) [NaSe₆ octahedron, angles 85 to 93°]", "Pb1": "6 Se (4 at 3.04 and 2 at 3.12 Å) [PbSe₆ octahedron, angles 83 to 97°]", "Pb2": "6 Se (2 at 2.99, 2 at 3.04 and 2 at 3.18 Å) [PbSe₆ octahedron, angles 84 to 94°]", "Ce": "6 Se (4 at 2.85 and 2 at 2.90 Å) [CeSe₆ octahedron]", "Se1": "1 Ce at 2.90 Å, 3 Pb (2 at 2.99 and 1 at 3.12 Å) and 2 Na at 3.05 Å", "Se2": "1 Ce at 2.85 Å, 2 Na at 2.99 and 3.01 Å and 3 Pb (2 at 3.04 and 1 at 3.18 Å)"}, "lowest_mixture_of_other_formulas": [{"formula": "PbSe", "space_group": "Fm-3m", "share_of_atoms": 0.5, "formation_energy_eV_per_atom": -0.669, "structure_is_from": "the Materials Project"}, {"formula": "Na2CeSe3", "space_group": "C2/m", "share_of_atoms": 0.5, "formation_energy_eV_per_atom": -1.663, "structure_is_from": "Alexandria"}], "energy_above_that_mixture_meV_per_atom": 4}, "structure": {"cell": {"a": 7.359, "b": 12.691, "c": 7.447, "beta": 108.88}, "sites": [["Na", "4g", 0, 0.1667, 0], ["Pb", "2c", 0, 0, 0.5], ["Pb", "4h", 0, 0.3335, 0.5], ["Ce", "2b", 0, 0.5, 0], ["Se", "4i", 0.2636, 0, 0.2456], ["Se", "8j", 0.2372, 0.3417, 0.2334]], "relaxed_in": "r²SCAN+rVV10", "before_relaxation": {"source": "a calculated one from the Alexandria database", "space_group": "C2/m", "cell": {"a": 7.463, "b": 12.885, "c": 7.518, "beta": 109}, "sites": [["Na", "4g", 0, 0.1672, 0], ["Pb", "2c", 0, 0, 0.5], ["Pb", "4h", 0, 0.3344, 0.5], ["Ce", "2b", 0, 0.5, 0], ["Se", "4i", 0.2659, 0, 0.2456], ["Se", "8j", 0.2361, 0.3432, 0.2339]]}}, "notes_on_the_results": {"notes": ["With a gap as narrow as this crystal's, r²SCAN+rVV10 can put the wrong valley lowest, as it does in Ge.", "Through its 6 Se, Na shares edges with 3 Na, 6 Pb and 3 Ce, and corners with 6 Pb. Through its 6 Se, each Pb shares edges with 4 Na, 6 Pb and 2 Ce, and corners with 4 Na and 2 Ce. Through its 6 Se, Ce shares edges with 6 Na and 6 Pb, and corners with 6 Pb.", "No moments survive from a start with parallel spins.", "The band gap is indirect, from the zone-boundary point k = (0, 0, 0.5) to a point near k = (0.28, 1, −0.4). The least direct gap lies at the zone-boundary point k = (0, 0, 0.5). Here k is in the reciprocal axes of the conventional cell.", "Spin–orbit coupling changes the gap by at most a third, and on average narrows the direct gaps by under a third of the least one, so the bands are taken not to be inverted by it.", "Spin–orbit coupling narrows the gap in r²SCAN+rVV10 little, if at all. In our tests on such compounds of Pb, Bi or Po, that gap was typically 20 to 30% narrower than HSE06's, which may itself be too wide.", "Its Ce comes out tetravalent, with no moment, which is doubtful in a compound without N, O, F or Cl: in our tests Ce was trivalent in all 30 such compounds that had a gap and a measured structure, though most of their formulas ask for that. So the real crystal, if it exists, may have moments on Ce, and then a narrower gap or none, whatever the method's usual error."]}, "run_times": {"relaxation_and_ground_state": ["The learned potential PET-MAD, first guess at the structure, which DFT may not use (12 atoms): 10 s on 4 vCPUs (AMD EPYC).", "r²SCAN+rVV10 single point, 2 runs (12 atoms): 12 s (32 k-points) and 25 s (3×3×3 k-mesh, spin-polarised) on 4 vCPUs (Intel Xeon).", "r²SCAN+rVV10 single point, 2 runs (12 atoms): 8 s (192 k-points) and 11 s (5×5×5 k-mesh) on 16 vCPUs.", "r²SCAN+rVV10 relaxation (12 atoms, 63 k-points, 6 steps): 10 s on 16 vCPUs (AMD EPYC).", "r²SCAN+rVV10 single point with band energies, 2 runs (12 atoms, 84 k-points): 15 s (bands at 39 k-points) and 46 s (bands at 136 k-points) on 16 vCPUs (Intel Xeon).", "r²SCAN+rVV10+SOC single point with band energies, 2 runs (12 atoms, 32 k-points): 19 s (bands at 10 k-points) and 28 s (with a search for the band edges over many further k-points) on 16 vCPUs (Intel Xeon).", "Together these used 40 vCPU-minutes."]}}